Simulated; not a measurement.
{"formula": "CsBeP", "space_group": "C2/m", "property": "relaxed structure and formation energy", "method": {"name": "r²SCAN+rVV10", "program": "dft"}, "notes": ["A learned potential took the relaxation's first steps, and DFT finished it. No distortion of lower symmetry was looked for, except any that an order of spins or orbitals brings, so the crystal may be unstable against one.", "The hull is built from a list of measured and predicted phases of these elements, in the same method. Most of those were relaxed by a learned potential and then loosely by DFT, which in a few left the potential's cell as it was.", "The formation energy is relative to bcc Cs, hcp Be and black P (measured enthalpies usually start from red P or else from white P, which lies higher).", "The gap in r²SCAN+rVV10 is typically 20 to 30% too narrow, by our tests."], "values": {"formation_energy_eV_per_atom": -0.618, "energy_above_hull_meV_per_atom": 0, "cohesive_energy_eV_per_atom": 3.35, "band_gap_eV": 2.05, "gap_is_direct": false, "least_direct_gap_eV": 2.4, "density_g_per_cm3": 3.59, "volume_Å3_per_atom": 26.65, "magnetic_order": "none", "dimensions_of_bonding": 3, "is_polar": false, "nearest_neighbours_Å": {"Be–P": 2.13, "Cs–Be": 3.46}, "neighbours": {"Cs": "5 Be at 3.46 to 4.00 Å, 7 P at 3.61 to 4.01 Å and 4 Cs (2 at 3.76, 1 at 3.95 and 1 at 4.08 Å)", "Be": "3 P (2 at 2.13 and 1 at 2.15 Å), 4 Be (2 at 2.21 and 2 at 3.76 Å) and 5 Cs at 3.46 to 4.00 Å", "P": "3 Be (2 at 2.13 and 1 at 2.15 Å) and 7 Cs at 3.61 to 4.01 Å"}, "lowest_mixture_of_other_formulas": [{"formula": "CsBe4P3", "space_group": "P4/mmm", "share_of_atoms": 0.533, "formation_energy_eV_per_atom": -0.474, "structure_is_by_analogy": true}, {"formula": "Cs4BeP2", "space_group": "R-3m", "share_of_atoms": 0.467, "formation_energy_eV_per_atom": -0.53, "structure_is_by_analogy": true}], "energy_above_that_mixture_meV_per_atom": -118}, "structure": {"cell": {"a": 13.701, "b": 3.756, "c": 6.509, "beta": 107.32}, "sites": [["Cs", "4i", 0.0899, 0, 0.3121], ["Be", "4i", 0.215, 0, 0.9223], ["P", "4i", 0.3541, 0, 0.1854]], "relaxed_in": "r²SCAN+rVV10", "before_relaxation": {"source": "a calculated one from the Open Quantum Materials Database", "space_group": "C2/m", "cell": {"a": 13.845, "b": 3.776, "c": 6.629, "beta": 107.74}, "sites": [["Cs", "4i", 0.0907, 0, 0.3138], ["Be", "4i", 0.2149, 0, 0.9248], ["P", "4i", 0.3535, 0, 0.1851]]}}, "notes_on_the_results": {"notes": ["Through its 3 P, Be shares edges with 2 Be, and corners with 2 Be (Be–P–Be 124°). That count leaves out Cs.", "Learned potentials relaxed some other structures of this formula and put them higher, and DFT didn't calculate them. The nearest is in space group P4/nmm, and is estimated to lie about 130 meV per atom higher.", "The relaxed crystal is itself among the listed phases, one from OQMD.", "No moments survive from a start with parallel spins.", "The band gap is indirect, from Γ to a point near k = (0.31, 0.5, 0.19). The least direct gap lies at a point near k = (0.58, 0, −0.24). Here k is in the reciprocal axes of the conventional cell."], "on_the_method": {"known_error": "On compounds with a large volume per atom in our tests, it missed measured formation enthalpies by 0.06 eV per atom and volumes by 1.7% on average. Its competing phases and elements may have used any of our builds. Put on one zero, their energies agreed within 0.13 meV per atom in nine of ten, but about one magnetic run in fifty ended in another state."}}, "run_times": {"relaxation_and_ground_state": ["The learned potential PET-MAD, first guess at the structure, which DFT may not use (6 atoms): 15 s on 4 vCPUs (AMD EPYC).", "r²SCAN+rVV10 single point, 2 runs (6 atoms): 7 s (72 k-points, spin-polarised) and 13 s (240 k-points) on 4 vCPUs (Intel Xeon).", "r²SCAN+rVV10 relaxation (6 atoms, 72 k-points, 6 steps): 8 s on 4 vCPUs (Intel Xeon).", "r²SCAN+rVV10 single point with band energies, 3 runs (6 atoms, 72 k-points): from 6 s (bands at 26 k-points) to 9 s (bands at 113 k-points) on 4 vCPUs (Intel Xeon), summing to 22 s.", "Together these used 4.3 vCPU-minutes."]}}